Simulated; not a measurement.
{"formula": "Al5O6(BO3)", "space_group": "Cmc2_1", "property": "large polarons", "method": {"name": "r²SCAN, by Fröhlich's model and Feynman's solution of it, from the band masses, the Born charges and the vibrations at Γ", "program": "dft", "known_error": "In our tests on six simple semiconductors and halides, the electrons' coupling lay within 20% of the value that follows from measurements in five (listed by Devreese, arXiv:cond-mat/0004497) and was half of it in CuCl (whose measured phonon we took from memory), and holes, edges of d or f bands and compounds of Pb, Bi or Po weren't tested."}, "notes": ["Masses are in electron masses, at the polar phonons' energy from each band edge, and α is the Fröhlich coupling. The model leaves out short-range forces, which can trap a carrier whatever its α.", "Here k is in the reciprocal vectors of the cell that is given.", "The remaining notes are on the crystal's structure and ground state.", "The gap in r²SCAN is typically 20 to 30% too narrow, by our tests."], "caution": "Some of these results are doubtful; see the notes after them.", "values": {"electron_frohlich_coupling": 2.09, "electron_polaron_binding_meV": 194, "electron_polaron_mass_m_e": 0.75, "hole_frohlich_coupling": 10.8, "hole_polaron_binding_meV": null, "hole_polaron_mass_m_e": null, "mean_longitudinal_polar_phonon_meV": 90}, "structure": {"cell": {"a": 5.678, "b": 14.997, "c": 7.698}, "sites": [["Al", "4a", 0, 0.0563, 0.0001], ["Al", "4a", 0, 0.2031, 0.3508], ["Al", "4a", 0, 0.2444, 0], ["Al", "8b", 0.248, 0.116, 0.6844], ["B", "4a", 0, 0.4847, 0.4623], ["O", "4a", 0, 0.0456, 0.6115], ["O", "4a", 0, 0.1478, 0.1473], ["O", "4a", 0, 0.1695, 0.8161], ["O", "4a", 0, 0.3088, 0.2489], ["O", "4a", 0, 0.4536, 0.0911], ["O", "8b", 0.2104, 0.4523, 0.398], ["O", "8b", 0.2428, 0.1903, 0.4843]], "relaxed_in": "r²SCAN", "starting_structure": "a calculated one from the Materials Project"}, "ground_state": {"method": "r²SCAN", "program": "dft", "energy_above_hull_meV_per_atom": 0, "magnetic_order": "none"}, "notes_on_the_results": {"notes": ["ε∞ is 2.58 and ε₀ is 6.48, and 1/ε∞ − 1/ε₀, as a mean over directions, is 0.233. The longitudinal polar modes that screen most lie between 44 and 168 meV. One mean stands for them only roughly.", "Electrons, at Γ: the conductivity mass is 0.50, and α uses ⟨√m⟩² = 0.50. Summed over the polar modes, α is 2.09, and with a mean phonon of 90 meV the length √(ħ/2mω) is 9.2 Å. The polaron is bound by 194 meV, and its mass is 0.75.", "Holes, at a point near k = (0.54, 0, 0): the conductivity mass is 9.6, and α uses ⟨√m⟩² = 13. Summed over the polar modes, α is 10.83, and with a mean phonon of 89 meV the length √(ħ/2mω) is 1.8 Å. The polaron is bound by 1360 meV, and its mass is 6200. With the band's anisotropy, the coupling is taken to add to the polaron's mass as α = 14.32 would in a round band. By direction and band, the masses run from about 4.7 to 85 or more, so one mass stands for them only roughly. The polaron's binding and mass count as no value, since so strongly coupled a carrier may well trap itself and hop, which a large polaron's model doesn't describe."]}, "run_times": {"this_property": ["r²SCAN DFPT Γ-point phonons, permittivity and Born charges with their ground state (30 atoms, 36 k-points, 36-point k-mesh for the density and further k-points of its own for the field's response): 77 s on 16 vCPUs (AMD EPYC).", "r²SCAN single point with band energies, 2 runs (30 atoms, 36 k-points): 15 s (bands at 56 k-points) and 17 s (bands at 98 k-points) on 16 vCPUs (AMD EPYC).", "Together these used 29 vCPU-minutes."]}}